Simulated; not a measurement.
{"material": "amorphous La₂Hf₂O₇", "defect": "Zr in place of Hf", "method": "These results are calculated by density functional theory, in the hybrid HSE06 unless a key names another functional. The film is modelled by 6 periodic cells, with no surface, which were chosen from 8 for a low energy and a wide gap. First the learned potential PET-MAD-S 1.6 quenched them from the melt at about 80 K/ps, with springs to keep hot anions from pairing. r²SCAN then aged each by keeping whichever of over 100 local disturbances lowered it, and r²SCAN+rVV10 relaxed it to zero stress. Plain r²SCAN then relaxed its atoms once more. Each site is a random Hf atom of a cell. The film only relaxes about the defect, and isn't melted or annealed with it, so an impurity that was there during growth may be bonded otherwise. Our plane-wave PAW DFT code relaxed each charge at fixed volume and spin, first in r²SCAN (500 eV) from distorted starts and from the neighbouring charges' structures, and then in HSE06 (450 eV) from the best of those, at Γ. Spin–orbit coupling and zero-point motion are left out. Charged cells have Kumagai and Oba's correction, and vertical levels that of Gake et al., both in our own code, with the film's dielectric constants from perturbation theory in r²SCAN, at Γ in one to three of its cells.", "known_error": "In our tests, mostly on vacancies, H and main-group guests in oxides and nitrides, a site's thermodynamic level in HSE06 moved by 0.05 eV in VASP at the same structures (root mean square), by 0.2 in a cell four times as large, and by 0.2 with 60% more starts, which moved a mean of six sites by 0.1. Most hardly moved, and a few by 1 eV or more. Those starts moved HSE06's vertical levels by 0.4 eV, and formation energies in both HSE06 and r²SCAN by 0.2, apart from two sites in Si₃N₄. Where we compared them, HSE06's gaps of such cells lay from about 1.5 eV under measured ones (SiO₂ and AlN) to about 1 over (Nb₂O₅), so whether a level near an edge is in a real film's gap isn't settled.", "check_against_measurements": "In HSE06, eleven vertical levels in amorphous oxides were 0.9 eV from measured absorption, photoemission and detrapping energies (root mean square), which misses our bar of 0.6, though an absorption also has the attraction that these leave out. The error in a change was 1.2 eV, against 2.1 for predicting none. HSE06's thermodynamic levels in two silicate glasses failed against redox potentials in melts: under 80% of pairs were in order, and changes were worse than predicting none. A melt compensates each charge and these cells don't, and the errors follow the defect's charge, by about 1 eV for each unit.", "definitions": "A level is the Fermi level at which two relaxed charges are equal in energy, whatever barrier lies between them. A vertical level keeps the atoms of its first charge, and has no attraction between electron and hole. Each method's edges are its own highest filled and lowest empty levels of the same cell with nothing added. They can be tail states, and they and the film's own traps can lie on the miscoordinated atoms that a fast quench leaves. U is the level at which a charge gains an electron less that at which it loses one. It is given only at sites where every carrier is on or beside the defect, and the spin on the Zr changes in both steps with no bond between anions made or broken, so its mean needn't be the difference of the mean levels. A carrier counts as spread if under about half of it lies in a sphere of 15 atoms' volume. So small a cell can't hold a shallow, hydrogen-like state. A state with no unpaired electron is spin-restricted. Each method has its own state of each charge, which is the lowest that it found, except that one with a spread carrier has to be 0.7 eV lower to count, and one with a carrier trapped elsewhere 0.5 eV. Charges that weren't tried can be lower, as the film itself can trap further carriers. A bond is any contact within 0.45 Å of the covalent radii's sum that no third atom bridges at over 80°. Formation energies have the Fermi level at the method's own valence edge, and exchange atoms with ω-Zr and hcp Hf. They leave out what the glass itself gained, where undoing the defect shows a gain. If the Zr held all the change, its formal valence would be the charge plus 4. An atom's spin or share is that in its Voronoi cell.", "charges_tried": ["+1", "0", "−1"], "site": "4 of 6", "place_angstrom": [5.7, 8.06, 9.37], "bonds_of_the_Hf_that_was_there_in_r2scan": "O at 2.02, O at 2.06, O at 2.06, O at 2.06, O at 2.13, O at 2.14 Å", "the_host_cells_atoms_by_number_of_bonds_in_r2scan": {"Hf": {"5": 1, "6": 17, "7": 2}, "La": {"6": 4, "7": 8, "8": 8}, "O": {"3": 20, "4": 45, "5": 5}}, "structure_before_relaxing_made_from_the_r2scan_host": {"lattice_angstrom": [[12.115, -0.033, -0.214], [-0.045, 11.335, 0.431], [-0.214, 0.438, 11.78]], "positions_angstrom": {"Hf1": [11.78, 10.47, 8.44], "Hf2": [11.48, 3.93, 7.73], "Hf3": [9.58, 3.86, 5.01], "Hf4": [0.79, 9.04, 11.22], "Hf5": [2.85, 4.09, 6.02], "Hf6": [7.45, 6.61, 6.14], "Hf7": [3.9, 0.92, 6.34], "Hf8": [0.33, 4.53, 2.94], "Hf9": [9.49, 1.21, 7.01], "Hf10": [3.72, 2.42, 3.08], "Hf11": [0.78, 6.91, 5.06], "Hf12": [2.95, 10.09, 8.84], "Hf13": [5.0, 4.72, 8.55], "Hf14": [10.8, 7.06, 7.2], "Hf15": [3.25, 10.85, 0.73], "Hf16": [1.59, 2.28, 0.96], "Hf17": [6.61, 2.56, 7.28], "Hf18": [8.45, 10.87, 1.61], "Hf19": [7.06, 6.31, 0.39], "La20": [6.86, 10.0, 6.96], "La21": [9.32, 9.34, 10.6], "La22": [10.02, 10.01, 4.84], "La23": [6.19, 8.54, 3.3], "La24": [4.07, 7.78, 6.28], "La25": [6.25, 0.02, 9.93], "La26": [6.33, 4.81, 3.33], "La27": [10.46, 1.84, 10.33], "La28": [0.29, 1.5, 4.88], "La29": [9.88, 6.97, 2.95], "La30": [3.67, 7.39, 0.85], "La31": [7.24, 1.2, 3.9], "La32": [8.31, 4.99, 9.38], "La33": [9.49, 2.85, 1.51], "La34": [5.47, 3.1, 11.91], "La35": [1.91, 6.31, 9.0], "La36": [11.8, 10.57, 1.74], "La37": [2.81, 10.19, 4.06], "La38": [11.21, 5.88, 11.34], "La39": [2.29, 2.3, 9.07], "O40": [7.58, 1.0, 8.11], "O41": [5.24, 6.16, 1.79], "O42": [2.29, 2.12, 6.02], "O43": [8.21, 2.67, 5.99], "O44": [6.75, 4.71, 7.19], "O45": [4.05, 3.92, 4.35], "O46": [6.97, 4.8, 12.55], "O47": [9.63, 3.07, 8.34], "O48": [9.87, 9.27, 2.55], "O49": [8.52, 11.35, 6.06], "O50": [7.59, 1.73, 12.24], "O51": [6.16, 7.61, 7.41], "O52": [1.59, 9.38, 1.24], "O53": [10.88, 2.55, 6.19], "O54": [3.54, 2.99, 1.12], "O55": [4.48, 3.05, 7.15], "O56": [9.78, 11.3, 12.07], "O57": [3.11, 10.34, 6.75], "O58": [7.2, 10.55, 3.19], "O59": [10.81, 5.15, 6.13], "O60": [11.02, 7.76, 5.17], "O61": [11.36, 5.74, 8.77], "O62": [7.73, 6.93, 2.14], "O63": [3.67, 7.91, 8.76], "O64": [8.89, 6.51, 7.61], "O65": [11.16, 8.19, 11.64], "O66": [5.08, 9.94, 8.79], "O67": [8.05, 8.41, 5.41], "O68": [10.08, 0.16, 8.59], "O69": [0.92, 4.24, 1.02], "O70": [11.79, 10.57, 10.49], "O71": [5.17, 9.45, 5.15], "O72": [1.14, 8.99, 9.14], "O73": [6.03, 5.98, 9.76], "O74": [3.68, 5.57, 7.15], "O75": [4.15, 9.44, 2.09], "O76": [1.37, 4.11, 7.54], "O77": [9.55, 0.65, 2.72], "O78": [3.93, 0.82, 4.26], "O79": [6.22, 3.16, 9.29], "O80": [11.11, 11.31, 6.64], "O81": [1.38, 11.53, 8.6], "O82": [5.44, 8.06, 11.37], "O83": [8.5, 6.93, 11.04], "O84": [0.31, 10.76, 4.24], "O85": [9.7, 4.05, 11.02], "O86": [10.61, 5.0, 1.75], "O87": [2.54, 0.59, 1.94], "O88": [2.93, 9.93, 10.95], "O89": [0.16, 6.55, 3.17], "O90": [1.44, 4.99, 4.81], "O91": [0.82, 7.02, 7.06], "O92": [1.57, 7.12, 11.24], "O93": [8.52, 5.58, 4.7], "O94": [7.6, 9.7, 0.21], "O95": [7.38, 9.25, 9.27], "O96": [3.92, 0.7, 8.39], "O97": [11.09, 3.34, 3.69], "O98": [11.78, 1.6, 0.8], "O99": [5.69, 2.5, 2.6], "O100": [1.88, 1.43, 11.23], "O101": [4.89, 11.77, 0.14], "O102": [10.6, 8.78, 8.16], "O103": [5.83, 6.6, 4.84], "O104": [2.37, 7.94, 4.63], "O105": [1.59, 2.78, 3.08], "O106": [3.48, 4.38, 9.75], "O107": [12.21, 2.99, 9.39], "O108": [5.9, 1.05, 6.05], "O109": [8.31, 3.3, 3.45], "Zr110": [5.7, 8.06, 9.37]}}, "gap_in_hse06_ev": 5.4, "gap_in_r2scan_ev": 4.3, "levels": [{"charges": "+1/0", "above_valence_edge_in_hse06_ev": 0.75, "below_conduction_edge_in_hse06_ev": 4.65, "above_valence_edge_in_r2scan_ev": 0.14, "notes_on_hse06": ["Here the spin changes on the atoms beside the Zr, and hardly on the Zr itself."]}, {"charges": "0/−1", "above_valence_edge_in_hse06_ev": 4.73, "below_conduction_edge_in_hse06_ev": 0.67, "above_valence_edge_in_r2scan_ev": 3.85}], "vertical_levels": [{"from_charge": "+1", "to_charge": "0", "above_valence_edge_in_hse06_ev": 2.63, "below_conduction_edge_in_hse06_ev": 2.77}, {"from_charge": "−1", "to_charge": "0", "above_valence_edge_in_hse06_ev": 3.26, "below_conduction_edge_in_hse06_ev": 2.15}], "states_in_hse06": [{"charge": "+1", "unpaired_electrons": 1, "carriers": "on or beside the defect", "lowest_of_the_charges_tried_at_fermi_levels": "below 0.75 eV", "formation_energy_in_r2scan_ev": 0.1, "correction_included_in_hse06_ev": 0.01, "bonds_of_the_added_Zr": "O at 2.02, O at 2.06, O at 2.07, O at 2.10, O at 2.11, O at 2.11 Å", "atoms_with_most_spin": [{"atom": "O95", "spin": 0.51, "from_the_added_atom_angstrom": 2.1, "bonds": "Zr at 2.11, La at 2.49, La at 2.50, La at 2.72 Å"}, {"atom": "O66", "spin": 0.43, "from_the_added_atom_angstrom": 2.1, "bonds": "Zr at 2.11, La at 2.38, Hf at 2.43, La at 2.50 Å"}], "other_minima": [{"uncorrected_energy_over_this_in_hse06_ev": -0.09, "unpaired_electrons": 1, "carriers": "some trapped elsewhere in the film"}], "unpaired_electrons_tried_in_either_method": [1], "starts": {"HSE06": 3, "r²SCAN": 10}, "largest_force_ev_per_angstrom": 0.049, "relaxed_positions_of_atoms_that_moved_over_0.15_angstrom": {"La25": [6.36, 0.21, 10.0], "O57": [3.25, 10.3, 6.81], "O66": [5.35, 10.03, 8.88]}}, {"charge": "0", "unpaired_electrons": 0, "lowest_of_the_charges_tried_at_fermi_levels": "above 0.75 eV and below 4.73 eV", "formation_energy_in_r2scan_ev": 0.24, "bonds_of_the_added_Zr": "O at 2.03, O at 2.06, O at 2.06, O at 2.06, O at 2.15, O at 2.15 Å", "unpaired_electrons_tried_in_either_method": [0], "starts": {"HSE06": 2, "r²SCAN": 8}, "largest_force_ev_per_angstrom": 0.012}, {"charge": "−1", "unpaired_electrons": 1, "carriers": "on or beside the defect", "lowest_of_the_charges_tried_at_fermi_levels": "above 4.73 eV", "formation_energy_in_r2scan_ev": 4.09, "correction_included_in_hse06_ev": 0.13, "bonds_of_the_added_Zr": "O at 2.03, O at 2.07, O at 2.09, O at 2.15, O at 2.19, O at 2.25 Å", "atoms_with_most_spin": [{"atom": "Hf13", "spin": 0.28, "from_the_added_atom_angstrom": 3.3, "bonds": "O at 1.96, O at 2.11, O at 2.14, O at 2.18, O at 2.19, O at 2.37 Å"}, {"atom": "Zr110", "spin": 0.27}], "unpaired_electrons_tried_in_either_method": [1], "starts": {"HSE06": 1, "r²SCAN": 9}, "largest_force_ev_per_angstrom": 0.008, "relaxed_positions_of_atoms_that_moved_over_0.15_angstrom": {"O63": [3.53, 8.06, 8.58], "O73": [6.23, 5.93, 9.96], "Zr110": [5.53, 7.98, 9.33]}}]}